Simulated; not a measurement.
{"formula": "Rb5CuSb2", "space_group": "R-3m", "property": "band gap", "method": {"name": "HSE06, without phonons or spin–orbit coupling, but for the values that name the coupling", "program": "dft", "known_error": "In our tests on 80 compounds of Cu or Ag, HSE06 missed the measured gap by 0.35 eV on average, and was usually too narrow."}, "notes": ["The change that spin–orbit coupling makes to the gap is from HSE06 made self-consistent with it.", "Coordinates of k are in the reciprocal axes of the conventional cell."], "values": {"band_gap_eV": 1.39, "gap_type": "indirect", "valence_top_at": "zone-boundary point k = (0.5, 0, 0.5)", "conduction_bottom_at": "Γ", "least_direct_gap_eV": 1.6, "least_direct_gap_at": "Γ", "band_gap_with_spin_orbit_eV": 1.31, "least_direct_gap_with_spin_orbit_eV": 1.44}, "structure": {"cell": {"a": 6.135, "c": 28.581}, "sites": [["Rb", "3a", 0, 0, 0], ["Rb", "6c", 0, 0, 0.1398], ["Rb", "6c", 0, 0, 0.2838], ["Cu", "3b", 0, 0, 0.5], ["Sb", "6c", 0, 0, 0.4134]], "relaxed_in": "r²SCAN+rVV10", "starting_structure": "a calculated one from the Open Quantum Materials Database"}, "ground_state": {"method": "r²SCAN+rVV10", "program": "dft", "energy_above_hull_meV_per_atom": 1, "band_gap_eV": 1.18, "band_gap_with_spin_orbit_eV": 1.13, "magnetic_order": "none"}, "run_times": {"this_property": ["HSE06 single point with band energies, 2 runs (8 atoms): 12 s (16 k-points, bands at 2 k-points) and 33 s (49 k-points, bands at 4 k-points) on 16 vCPUs (Intel Xeon).", "HSE06+SOC single point with band energies (8 atoms, 16 k-points, bands at 2 k-points): 2.4 min on 16 vCPUs (Intel Xeon).", "Together these used 51 vCPU-minutes."]}}